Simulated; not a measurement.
{"formula": "Sc12Co5In", "space_group": "Immm", "property": "orbital make-up of the electronic states", "method": {"name": "r²SCAN, with Löwdin's projections of the states", "program": "our DFT code", "known_error": "In our tests on 61 crystals, our DFT code and VASP agreed within 0.05 eV on a centre and 1 point on a share nine times in ten, but another choice of orbitals often changes a share by 10 to 60% of itself, and typically moves a centre by 0.1 eV, or by 0.3 for an early metal's d and 0.7 for a metal's p."}, "notes": ["Our DFT code projects the states on free atoms' orbitals, made orthogonal by Löwdin's method, and our own script averages over energy, so counts and shares are approximate.", "A shell's centre is the mean energy of the middle 80% of its filled states, over all its element's atoms, and its marks are the means around their 10% and 90% points. Its count includes its share of the bonds, so a formally empty shell has one too.", "Energies are from the Fermi level, and states are counted down to −12 eV, or −17 for Sc 3d, In 5s and In 5p. A shell may have gaps between its marks, so its centre is a mean and needn't be a level. Weight in a distant band can pull a mark far out, and the centre too.", "Densities of states are of both spins, and are converged to about 5%, except beside narrow peaks and in dips. Those at the Fermi level are averaged over about 0.1 eV, so beside a steep edge they take in its tail.", "The rest of the states lies in shells that aren't named, such as most elements' outer s, or in no orbital, as between the atoms. Most metals' empty p shells aren't projected on, so their neighbours' counts and shares take in part of that weight.", "The d shell of Sc is wide enough to take in part of the neighbours' states, so its weight in the filled states and at the Fermi level can be too high.", "These states are calculated without spin–orbit coupling, which would split In 5p.", "The remaining notes are on the crystal's structure and ground state.", "r²SCAN puts the magnetic metals Cr, Fe and Co too low in energy beside many of their compounds, so one that has been made can seem unstable, most of all where that element is among its competing phases.", "r²SCAN can give a metal moments that are too large, or that the real one lacks, and can choose the wrong order."], "caution": "The crystal's structure or ground state is in some doubt; see the notes after the results.", "values": {"filled_shells": {"Sc 3d": {"electrons_per_atom": 1.9, "centre_eV": -1.39, "lower_mark_eV": -3.0, "upper_mark_eV": -0.3}, "Co 3d": {"electrons_per_atom": 8.0, "centre_eV": -1.87, "lower_mark_eV": -2.9, "upper_mark_eV": -0.8}, "In 5s": {"electrons_per_atom": 1.3, "centre_eV": -5.75, "lower_mark_eV": -6.6, "upper_mark_eV": -3.1}, "In 5p": {"electrons_per_atom": 3.1, "centre_eV": -1.7, "lower_mark_eV": -3.5, "upper_mark_eV": -0.4}}, "states_at_the_fermi_level_per_eV_per_atom": 0.5, "mean_states_per_eV_per_atom_in_ranges_from_the_fermi_level": {"−1.5 to 0 eV": 1.2, "−0.3 to 0 eV": 0.84, "0 to 0.3 eV": 0.61, "0 to 1.5 eV": 1.12}, "shares_at_the_fermi_level_percent": {"Sc 3d": 63, "Co 3d": 14, "In 5p": 4, "the rest": 18}, "states_at_the_fermi_level_per_eV_per_atom_of_its_element": {"Sc 3d": 0.47, "Co 3d": 0.26, "In 5s": 0.007, "In 5p": 0.35}}, "structure": {"cell": {"a": 8.735, "b": 8.701, "c": 9.234}, "sites": [["Sc", "8l", 0, 0.3012, 0.3125], ["Sc", "8m", 0.1981, 0, 0.2209], ["Sc", "8n", 0.1854, 0.2809, 0], ["Co", "2a", 0, 0, 0], ["Co", "4e", 0.3718, 0, 0], ["Co", "4j", 0.5, 0, 0.3833], ["In", "2c", 0.5, 0.5, 0]], "relaxed_in": "r²SCAN", "starting_structure": "a calculated one from the Alexandria database"}, "ground_state": {"method": "r²SCAN", "program": "our DFT code", "energy_above_hull_meV_per_atom": 6, "magnetic_order": "ferrimagnetic", "kind_of_order_is_decided_in_this_method": false}, "notes_on_the_results": {"notes": ["Within 1.5 eV of the Fermi level the density of states, per eV and atom and averaged over about 0.1 eV, is highest (1.88) at −1.40 eV. Within 1.5 eV of the Fermi level it is lowest (0.50) at the Fermi level.", "The remaining notes are on the crystal's structure and ground state.", "The magnetic order is undecided, since the lowest states are too close to rank with confidence."]}, "run_times": {"this_property": ["Our DFT code, r²SCAN single point with density of states (18 atoms, 6×6×6 k-mesh, 11×11×11 k-mesh for the density of states, spin-polarised): 6.6 min on 16 vCPUs (Intel Xeon)."]}}